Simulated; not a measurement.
{"formula": "KAuPuS3", "space_group": "Cmcm", "property": "Bader charges", "method": {"name": "r²SCAN+rVV10, with Bader's analysis of the density", "program": "our DFT code", "known_error": "In our tests on over 100 crystals, our DFT code's and VASP's mean charges of an element differed by 0.01 e in the median, and by about 0.3 e at most, in perchlorates, where our DFT code's match a calculation with all the electrons."}, "notes": ["A Bader charge is not an oxidation state: in a salt it's usually smaller, and in an alloy it also counts how the atoms share the space.", "Our own script averages the atoms' charges, and gives any maximum of the density on a bond between two like atoms of a non-metal or metalloid to those atoms.", "The values leave out spin–orbit coupling.", "The remaining notes are on the crystal's structure and ground state.", "A partly filled 5f shell has several states in r²SCAN, and a calculation can end in one that is up to 0.1 eV per atom above the lowest, with another gap and another ranking of the magnetic orders.", "r²SCAN puts the filled 5f levels of plutonium too high and the empty ones too low, so the real gap may be much wider than r²SCAN's.", "r²SCAN+rVV10 can choose the wrong magnetic order, or give one to a crystal that really has none."], "caution": "The crystal's structure or ground state is in some doubt; see the notes after the results.", "values": {"mean_charges_e": {"K": 0.83, "Au": 0.0, "Pu": 1.92, "S": -0.92}, "mean_basin_volumes_Å3": {"K": 20.8, "Au": 23.0, "Pu": 18.5, "S": 28.0}}, "structure": {"cell": {"a": 4.083, "b": 13.878, "c": 10.33}, "sites": [["K", "4c", 0, 0.2654, 0.25], ["Au", "4c", 0, 0.5686, 0.25], ["Pu", "4a", 0, 0, 0], ["S", "4c", 0, 0.9418, 0.25], ["S", "8f", 0, 0.3725, 0.5347]], "relaxed_in": "r²SCAN+rVV10", "starting_structure": "a calculated one from the Alexandria database"}, "ground_state": {"method": "r²SCAN+rVV10", "program": "our DFT code", "energy_above_hull_meV_per_atom": 5, "magnetic_order": "antiferromagnetic", "kind_of_order_is_decided_in_this_method": false}, "notes_on_the_results": {"notes": ["The remaining notes are on the crystal's structure and ground state.", "The ground state's moments on plutonium are the spins alone, without the orbital moments that spin–orbit coupling brings. The real moments on plutonium, and their order, may be quite different, or they may vanish.", "The magnetic order is undecided, since the lowest states are too close to rank with confidence."]}, "run_times": {"this_property": ["Our DFT code, r²SCAN+rVV10 single point with Bader charges (24 atoms, 72 k-points, spin-polarised): 1.7 min on 16 vCPUs (Intel Xeon)."]}}